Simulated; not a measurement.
{"material": "amorphous Si₈₉H₁₁ at 2.354 g/cm³", "family": "covalent amorphous films", "design": {"base": "Si", "second": "H", "second_percent": 11, "third": null, "third_percent": 0, "fourth": null, "fourth_percent": 0, "packing": 103}, "nominal_atomic_percent": {"H": 11.0, "Si": 89.0}, "method": "One cell of this glass, which learned potentials quenched from the melt and DFT then relaxed. One cell's values scatter about the glass's. Springs hindered gas molecules from forming while it was hot, and where there is Si they also hinder any O from bonding to C or H. The density is an input. So fast a quench leaves far more dangling bonds than a real film has, and the composition may really crystallise or unmix. VASP then calculated the cells in r²SCAN+rVV10 at one k-point, without spin. A cell counts as relaxed if no force is over 0.15 eV/Å. A learned potential proposes how the ions follow a strain or a field, and directions in which it slides are pinned. That can leave one cell's modulus a fifth too high. The moduli are Voigt's averages, an upper bound. Neighbours are counted within 0.4 Å of the sum of their covalent radii but not across four-membered rings, and their means are over the atoms other than hydrogen. The mean bond length averages each kind of bond's median, and leaves out bonds to hydrogen. The formation energy is from the elements' crystals and molecules, whose runs had their own cutoff and k-meshes, with no correction. The electrons' responses are plain r²SCAN's. The spectrum is of independent electrons on a finer mesh, with the empty bands raised by HSE06's shift. The index is at 633 nm, from ε∞ in a finite field, with that spectrum's dispersion. A defect's absorption can pull a cell's index below √ε∞.", "check_against_measurements": {"summary": "Against measurements on deposited films, at their measured densities, this method's mean error, and its root-mean-square error in a change, were: Young's modulus 15% high and 31% (9 cases, and 4 with no value); index 31% high and 76% (10 cases, and 7 with no value); dielectric constant κ 4% low and 23% (13 cases, and 1 with no value). Over amorphous materials of all sorts, they were 1% high and 2% for 50 bond lengths, and 1% high and 13% for 53 coordination numbers. The index did no better than predicting no change. No formation energy or thermal conductivity was compared.", "properties": {"Young's modulus": {"bar": "missed, with an error in a change of 31%, against a bar of 22% and 143% for predicting no change", "least_change_taken_as_resolved": "37%"}, "dielectric constant κ": {"bar": "missed, with an error in a change of 23%, against a bar of 15% and 40% for predicting no change", "least_change_taken_as_resolved": "27%"}, "mean bond length": {"bar": "missed, with an error in a change of 2.7% among films, against a bar of 2% and 22% for predicting no change", "least_change_taken_as_resolved": "4%"}, "mean coordination number": {"bar": "missed, with an error in a change of 13% (15% among films), against a bar of 10% and 69% for predicting no change", "least_change_taken_as_resolved": "17%"}}, "failed": {"refractive index": "an error in a change of 76%, against a bar of 3.5% and 18% for predicting no change"}}, "atoms_in_the_cell": {"H": 12, "Si": 97}, "density_g_per_cm3": 2.354, "youngs_modulus_gpa": 113.481, "mean_coordination": 4.021, "mean_bond_length_angstrom": 2.339, "formation_energy_ev_per_atom": 0.271, "pressure_gpa": 3.114, "bulk_modulus_gpa": 83.298, "shear_modulus_gpa": 44.575, "electronic_dielectric_constant": 15.479, "hse06_gap_between_levels_at_gamma_ev": 0.653, "failures": [], "structure_from_the_learned_potential": {"cubic_cell_side_angstrom": 12.451, "positions_angstrom": {"H": [[0.237, 8.967, 3.111], [4.182, 7.225, 2.326], [4.531, 12.285, 8.179], [4.017, 9.96, 12.31], [6.088, 2.929, 5.893], [5.489, 1.399, 3.681], [3.532, 0.079, 4.32], [6.747, 4.866, 7.071], [2.501, 8.119, 3.723], [5.193, 5.356, 1.549], [12.27, 8.443, 0.829], [3.828, 5.095, 11.152]], "Si": [[4.054, 3.509, 3.362], [0.123, 4.283, 11.772], [10.24, 9.641, 10.703], [3.89, 9.407, 6.283], [3.915, 0.863, 9.06], [12.41, 2.033, 3.59], [6.262, 0.068, 5.753], [8.888, 6.403, 5.106], [1.512, 3.292, 10.163], [11.661, 5.603, 2.244], [1.169, 3.63, 4.635], [7.942, 4.891, 3.558], [3.847, 12.154, 1.996], [9.802, 4.774, 6.432], [0.052, 5.889, 7.803], [2.674, 11.282, 6.769], [1.569, 1.147, 9.201], [4.4, 2.257, 12.369], [9.106, 5.182, 10.281], [8.641, 12.431, 0.323], [0.684, 8.656, 12.073], [3.854, 6.327, 8.153], [8.204, 8.954, 9.692], [3.434, 11.323, 12.354], [7.685, 0.239, 9.168], [9.938, 12.171, 5.233], [7.608, 1.522, 1.715], [0.762, 11.638, 10.067], [3.723, 4.115, 7.329], [12.096, 0.652, 5.407], [12.009, 4.992, 5.698], [6.815, 11.221, 7.587], [8.247, 1.32, 5.352], [5.683, 5.186, 3.945], [5.934, 0.32, 2.726], [3.901, 0.541, 5.708], [6.014, 8.544, 0.35], [1.276, 5.403, 1.048], [8.186, 5.931, 1.515], [7.184, 7.643, 6.002], [8.672, 2.691, 3.419], [4.662, 0.344, 11.166], [1.387, 4.005, 7.963], [3.744, 7.135, 10.409], [5.99, 7.576, 3.967], [10.603, 4.746, 8.598], [7.414, 8.036, 2.134], [7.25, 2.506, 8.825], [6.62, 11.001, 4.048], [5.839, 6.697, 11.377], [0.706, 8.264, 8.177], [2.301, 4.978, 3.116], [8.224, 3.097, 10.879], [10.3, 8.128, 4.285], [11.898, 9.973, 7.127], [2.007, 6.907, 4.449], [6.613, 2.923, 0.147], [6.069, 7.076, 7.915], [5.401, 9.361, 7.995], [10.226, 6.837, 0.919], [9.861, 1.489, 11.504], [6.343, 9.853, 10.91], [3.196, 2.779, 5.423], [11.007, 6.043, 11.304], [8.941, 10.688, 3.752], [1.181, 10.913, 12.172], [5.727, 4.369, 6.094], [9.941, 9.821, 5.932], [4.806, 9.513, 4.21], [12.154, 6.738, 4.209], [8.747, 2.817, 7.006], [10.0, 0.573, 9.385], [0.342, 1.929, 7.326], [12.327, 11.589, 1.482], [3.063, 1.881, 1.78], [6.87, 12.051, 11.237], [11.202, 11.091, 9.13], [3.878, 8.299, 1.321], [3.7, 3.672, 10.756], [10.79, 3.318, 2.533], [7.486, 6.756, 9.761], [3.13, 10.063, 2.719], [11.856, 7.984, 10.283], [0.852, 10.317, 3.247], [11.47, 2.552, 0.379], [0.756, 11.083, 5.496], [0.703, 1.354, 1.515], [4.165, 9.421, 9.918], [9.578, 8.967, 2.146], [4.927, 2.931, 8.905], [2.39, 7.183, 12.365], [8.163, 9.379, 7.295], [10.715, 2.421, 8.201], [2.19, 10.262, 8.89], [2.521, 7.567, 6.687], [10.212, 10.654, 0.575], [6.274, 5.136, 0.535]]}}, "structure_relaxed_by_dft": {"cubic_cell_side_angstrom": 12.451, "positions_angstrom": {"H": [[0.204, 8.986, 3.097], [4.184, 7.216, 2.295], [4.612, 12.439, 8.096], [3.998, 9.931, 12.345], [6.06, 2.863, 5.885], [5.476, 1.399, 3.691], [3.455, 0.206, 4.331], [6.74, 4.832, 7.022], [2.492, 8.126, 3.648], [5.144, 5.386, 1.496], [12.244, 8.428, 0.855], [3.759, 5.042, 11.378]], "Si": [[4.021, 3.52, 3.374], [0.098, 4.298, 11.764], [10.234, 9.66, 10.689], [3.91, 9.462, 6.279], [3.959, 0.917, 9.056], [12.43, 2.059, 3.602], [6.228, 0.054, 5.786], [8.861, 6.377, 5.082], [1.525, 3.224, 10.246], [11.656, 5.623, 2.259], [1.142, 3.685, 4.665], [7.936, 4.857, 3.531], [3.859, 12.14, 1.989], [9.778, 4.756, 6.4], [0.081, 5.863, 7.854], [2.674, 11.329, 6.796], [1.593, 1.116, 9.226], [4.44, 2.187, 12.368], [9.128, 5.16, 10.288], [8.659, 12.426, 0.363], [0.661, 8.65, 12.095], [3.842, 6.396, 8.089], [8.215, 8.937, 9.648], [3.437, 11.308, 12.336], [7.703, 0.233, 9.172], [9.922, 12.171, 5.191], [7.629, 1.511, 1.756], [0.755, 11.625, 10.082], [3.717, 4.165, 7.403], [12.107, 0.638, 5.399], [12.001, 5.017, 5.74], [6.823, 11.204, 7.609], [8.218, 1.292, 5.403], [5.675, 5.155, 3.92], [5.941, 0.315, 2.736], [3.885, 0.583, 5.736], [6.019, 8.505, 0.321], [1.268, 5.405, 1.034], [8.183, 5.885, 1.472], [7.174, 7.64, 5.975], [8.693, 2.664, 3.472], [4.7, 0.286, 11.13], [1.382, 3.971, 8.057], [3.737, 7.123, 10.381], [5.971, 7.549, 3.932], [10.589, 4.721, 8.579], [7.42, 7.992, 2.11], [7.275, 2.514, 8.862], [6.62, 10.996, 4.074], [5.838, 6.666, 11.326], [0.691, 8.216, 8.136], [2.282, 4.995, 3.102], [8.237, 3.086, 10.925], [10.272, 8.118, 4.246], [11.915, 9.974, 7.122], [2.015, 6.932, 4.412], [6.623, 2.908, 0.186], [6.074, 7.108, 7.9], [5.382, 9.375, 8.027], [10.219, 6.814, 0.891], [9.88, 1.47, 11.528], [6.365, 9.828, 10.886], [3.177, 2.842, 5.463], [11.019, 6.09, 11.279], [8.94, 10.784, 3.59], [1.175, 10.901, 12.188], [5.713, 4.309, 6.07], [9.971, 9.843, 5.883], [4.816, 9.499, 4.198], [12.147, 6.758, 4.237], [8.777, 2.787, 7.027], [10.017, 0.57, 9.4], [0.367, 1.896, 7.326], [12.342, 11.62, 1.502], [3.08, 1.863, 1.767], [6.918, 12.021, 11.25], [11.204, 11.095, 9.114], [3.879, 8.307, 1.297], [3.708, 3.668, 10.835], [10.79, 3.343, 2.558], [7.508, 6.725, 9.73], [3.127, 10.06, 2.731], [11.866, 8.033, 10.26], [0.847, 10.32, 3.255], [11.459, 2.573, 0.402], [0.779, 11.074, 5.506], [0.718, 1.398, 1.521], [4.125, 9.426, 9.937], [9.587, 8.926, 2.102], [4.953, 3.003, 8.959], [2.387, 7.179, 12.342], [8.186, 9.395, 7.231], [10.749, 2.407, 8.23], [2.159, 10.244, 8.885], [2.497, 7.636, 6.631], [10.237, 10.663, 0.593], [6.251, 5.128, 0.514]]}}, "run_times": ["melt and quenches on learned NEPs in LAMMPS, and an anneal on PET-MAD-S 1.6, 6 runs (108 to 109 atoms): 4,333 to 5,182 s each on 4 vCPUs (AMD EPYC).", "r²SCAN+rVV10 relaxation in VASP, 6 runs (108 to 109 atoms): 299 to 768 s each on 16 vCPUs (AMD EPYC, Intel Xeon).", "r²SCAN response to a field in VASP, 2 runs (108 to 109 atoms): 1,296 to 2,215 s each on 16 vCPUs (AMD EPYC).", "r²SCAN+rVV10 force constants in VASP, 2 runs (108 to 109 atoms): 331 to 481 s each on 16 vCPUs (AMD EPYC).", "r²SCAN+rVV10 elastic constants in VASP, 6 runs (108 to 109 atoms): 518 to 802 s each on 16 vCPUs (AMD EPYC, Intel Xeon).", "HSE06 levels in VASP, 4 runs (108 to 109 atoms): 65 to 82 s each on 16 vCPUs (AMD EPYC, Intel Xeon).", "r²SCAN optical spectrum in VASP, 4 runs (108 to 109 atoms): 259 to 358 s each on 16 vCPUs (AMD EPYC, Intel Xeon).", "r²SCAN response to a field in VASP, with no result, 2 runs: 39 to 50 s each on 16 vCPUs (AMD EPYC)."]}